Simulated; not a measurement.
{"title": "Cl₂ breaking the last Si–O back bond of (*O)SiF₃, on α-quartz SiO₂(0001) with 9.7 F per nm² (after 1 HF)", "sort": "cleavage of the last back bond", "process": "chemical etching, by neutral molecules or atoms in a vacuum, with no ions, light or solvent", "equation": "(*O)SiF₃ + Cl₂(g) → *OCl + SiClF₃(g)", "notation": "A star marks an atom that is bound to the rest of the solid, a dot a dangling bond, and (g) one molecule or atom in the gas.", "surface": "α-quartz SiO₂(0001) with 9.7 F per nm². The surface had already been through (*O)₂SiF₂ + HF(g) → (*O)SiF₃ + *OH. Each earlier step gave the lowest such product that a search found, whatever its barrier.", "molecules": ["Cl₂, chlorine"], "series": [{"series": "A molecule breaks one of a surface atom's bonds (the proton's relay: none; the surface: α-quartz SiO₂(0001) with 9.7 F per nm²; the site: 1; the bond: to *O (a back bond); the atom's end groups: F₃; the atom's bonds to the solid: 1; the earlier steps: 1 × HF)", "what_changes": "the etchant", "here": "Cl₂"}, {"series": "A molecule breaks one of a surface atom's bonds (the etchant: Cl₂; the proton's relay: none; the atom's end groups: F₃; the atom's bonds to the solid: 1; the earlier steps: 1 × HF; the kind of bond: one to the solid)", "what_changes": "the surface and its site", "here": "α-quartz SiO₂(0001) with 9.7 F per nm²; site 1; (*O)SiF₃; bond to *O (a back bond)"}, {"series": "A molecule breaks one of a surface atom's bonds (the etchant: Cl₂; the proton's relay: none; the surface: α-quartz SiO₂(0001) with 9.7 F per nm²; the site: 1; the atom's end groups at first: F₂; the kind of bond: one to the solid; the earlier steps' gas: HF)", "what_changes": "the number of earlier steps on that atom", "here": "1, (*O)SiF₃, bond to *O (a back bond)"}], "method": {"slab": "The slab was cut from the bulk crystal, with five planes of Si. Its lowest layers are held at the bulk's places, and their cut bonds are capped with OH. Its top was annealed with the learned potential PET-MAD-S 1.6, and r²SCAN+rVV10 then chose among several forms. For this record DFT relaxed all but the 56 held atoms of the slab's 135 (Si₃₅H₁₅O₇₀F₁₅), in a periodic cell of 12.88 by 12.88 Å at 120° (1.44 nm²) that is 25 Å high.", "dft": "Plane-wave PAW DFT, with a cutoff of 570 eV (around which the plane waves fade out), the Γ point alone, Gaussian smearing of 0.01 eV and a dipole correction. Each gas is one molecule in a box, at the same cutoff. Structures were converged on r²SCAN+rVV10's own forces, to 0.03 eV/Å unless a doubt says otherwise, by our optimiser, in which a learned potential only chooses the next point. Each energy is then a single point with a search for lower electronic states, magnetic ones included. The values in HSE06-D3(BJ), rev-vdW-DF2, RPBE and ωB97M-V are such single points on r²SCAN+rVV10's structures, and not those methods' own minima or saddles. RPBE has no dispersion term, so can put a state that dispersion binds, as it does a large adsorbed molecule, far too high.", "search": "Paths were searched with the potential PET-MAD (PET-MAD-S 1.6, learned from r²SCAN without spin), with D3(BJ) added. From 1 choice of reacting atoms it relaxed 144 poses with the bonds half made, tried to climb from 17 of them to saddles, and drove the bonds from 10 other starts, and found 25 paths, repeats included. 3 of the lowest paths were then tried in DFT. The record gives one that runs downhill from the gas if there is one, and otherwise the lowest, preferring those without side reactions. Each saddle has a negative curvature in DFT, and was followed down on both sides. A lower path, or another reaction altogether, may exist. Any barrier between the gas and the path's start wasn't searched for in DFT. Beside those counts, a second search from 40 new starts, with another learned potential, offered DFT no further path. Paths that begin after some other reaction were refused. The lowest product was also sought by a second search, from new starts.", "clusters": "A value “on a cluster” is the slab's in ωB97M-V, plus the named method's less ωB97M-V's on H3Cl2F3OSi2, which is cut from each structure around the reacting atoms, with H on its 3 cut bonds. A gas is its own cluster. Those runs are the DFT code's, all-electron and scalar-relativistic, with the functionals in x2c-TZVPPall with added diffuse functions, and with no counterpoise correction. CCSD(T) is on restricted Hartree–Fock orbitals, with a frozen core and frozen natural orbitals, in x2c-TZVPPall, and MP2 adds the step to x2c-QZVPPall with diffuse functions, without extrapolating. Whatever the cluster leaves out, such as most of a molecule's binding by dispersion, stays the hybrid's. As a test of the cut, the change from r²SCAN+rVV10 to ωB97M-V in the barrier differs by 0.14 eV between cluster and slab, or 5% of that value.", "zero_point_terms": "They are harmonic, from the vibrations of 8 atoms at and around the reacting bonds, with all the others held.", "warnings": "The optimiser's points go through the program's interface for dynamics, which can warn of a trajectory's energy whenever the search jumps to an unrelated structure. A real change of electronic state at a given structure shows against its single point, and is then listed as a doubt."}, "known_errors": ["Where 17 saddles from the same search were set against experiments, mostly for small molecules on silicon and metals, r²SCAN+rVV10's energy from the gas was off by 0.38 eV on average (70% of their mean size), and too low in 16. Against seven measured activation energies of eliminations from silanes, halodisilanes and germanes in the gas, r²SCAN+rVV10 with zero-point terms was off by 0.18 eV on average (8%), and missed our mark on the changes between like reactions (0.28 eV off, or about 100% of their mean size). On those molecules ωB97M-V (7%) and CCSD(T) (5%) met our marks. The highest step of one atom's removal didn't predict the measured activation energies of eight whole etches of Si and SiO₂, and missed our mark. Three of those, all by halogens or their atoms, had a stage for which no path to a stable product was found, and the other five were off by 0.8 eV on average (about 80%).", "In a random 44 steps with a whole barrier, a harder search from another seed moved that by a mean 0.04 eV (3%), and lowered no highest saddle by over 0.05 eV, but in two it found only a barrier 0.3 or 0.5 eV (5 or 48%) higher. Of eight with a partial or stray path, it lowered one by 1.05 eV (75% of those barriers' mean). Of 11 with no barrier, it gave a saddle in one. ", "Energies are electronic ones, extrapolated to no smearing, with no zero-point, thermal or entropy terms and no spin–orbit coupling. They hold for this slab and coverage, and the slab's size wasn't varied for this case.", "A surface that earlier steps prepared may not be in its lowest form. "], "doubts": ["In this step both of the molecule's halves form new bonds. A step in which one atom is taken and the rest escapes as a radical wasn't searched, and may be easier."], "reacting_bonds": {"mechanism_searched": "The reacting Si atom gains Cl, and the O atom from which it parts gains Cl.", "site_and_mechanism": "directly", "bonds_to_form": ["Si85–Cl136", "O78–Cl137"], "bonds_to_break": ["Cl136–Cl137", "Si85–O78"]}, "outcome": "One saddle was found on the path.", "values": [{"quantity": "barrier", "definition": "The energy of the saddle less that of the adsorbed complex. The path itself starts 0.27 eV above the latter, and no barrier between those two was calculated.", "eV": {"r²SCAN+rVV10": 2.77, "CCSD(T) on a cluster": 3.28, "HSE06-D3(BJ)": 3.07, "rev-vdW-DF2": 2.54, "RPBE": 2.76, "ωB97M-V": 3.33}, "agreement": "The slab's 4 methods with dispersion span 0.79 eV, or 29% of r²SCAN+rVV10's value.", "zero_point_term_to_add_eV": {"r²SCAN+rVV10": -0.01}}, {"quantity": "saddle's energy from the gas", "definition": "The energy of the saddle less that of the reactants apart. It's negative where the saddle lies below the gas's level.", "eV": {"r²SCAN+rVV10": 2.52, "CCSD(T) on a cluster": 3.05, "HSE06-D3(BJ)": 2.84, "rev-vdW-DF2": 2.36, "RPBE": 2.89, "ωB97M-V": 3.1}, "agreement": "The slab's 4 methods with dispersion agree on the sign, and span 0.74 eV, or 29% of r²SCAN+rVV10's value. RPBE, without dispersion, has the same sign as r²SCAN+rVV10.", "zero_point_term_to_add_eV": {"r²SCAN+rVV10": 0.01}}, {"quantity": "reverse barrier", "definition": "The energy of the saddle less that of the path's end.", "eV": {"r²SCAN+rVV10": 1.27, "CCSD(T) on a cluster": 1.69, "HSE06-D3(BJ)": 1.54, "rev-vdW-DF2": 1.15, "RPBE": 1.51, "ωB97M-V": 1.82}, "agreement": "The slab's 4 methods with dispersion span 0.67 eV, or 53% of r²SCAN+rVV10's value.", "zero_point_term_to_add_eV": {"r²SCAN+rVV10": 0.0}}, {"quantity": "largest rise", "definition": "Each method's own largest rise from one state to a later one, between the reactants and the products, among the states that it calculated. In r²SCAN+rVV10 it's from the adsorbed complex to the saddle.", "eV": {"r²SCAN+rVV10": 2.77, "CCSD(T) on a cluster": 3.28, "HSE06-D3(BJ)": 3.07, "rev-vdW-DF2": 2.54, "RPBE": 2.89, "ωB97M-V": 3.33}, "agreement": "The slab's 4 methods with dispersion span 0.79 eV, or 29% of r²SCAN+rVV10's value.", "zero_point_term_to_add_eV": {"r²SCAN+rVV10": -0.01}}, {"quantity": "adsorption energy", "definition": "The energy of the adsorbed complex less that of the reactants apart. It's negative where the gas binds, before it reacts. Only places near the reacting sites were searched.", "eV": {"r²SCAN+rVV10": -0.24, "CCSD(T) on a cluster": -0.23, "HSE06-D3(BJ)": -0.22, "rev-vdW-DF2": -0.18, "RPBE": 0.13, "ωB97M-V": -0.23}, "agreement": "The slab's 4 methods with dispersion agree on the sign, and span 0.06 eV, or 25% of r²SCAN+rVV10's value. RPBE, without dispersion, has the opposite sign to r²SCAN+rVV10.", "zero_point_term_to_add_eV": {"r²SCAN+rVV10": 0.02}}, {"quantity": "reaction energy", "definition": "The energy of the products apart less that of the reactants apart. It's negative where the step releases energy. The surface after was relaxed from this path's end, and may not be in its lowest form.", "eV": {"r²SCAN+rVV10": 1.51, "CCSD(T) on a cluster": 1.58, "HSE06-D3(BJ)": 1.5, "rev-vdW-DF2": 1.33, "RPBE": 1.02, "ωB97M-V": 1.51}, "agreement": "The slab's 4 methods with dispersion agree on the sign, and span 0.18 eV, or 12% of r²SCAN+rVV10's value. RPBE, without dispersion, has the same sign as r²SCAN+rVV10.", "zero_point_term_to_add_eV": {"r²SCAN+rVV10": -0.02}}, {"quantity": "reaction energy before anything leaves", "definition": "The energy of the path's end less that of the reactants apart.", "eV": {"r²SCAN+rVV10": 1.25, "CCSD(T) on a cluster": 1.36, "HSE06-D3(BJ)": 1.3, "rev-vdW-DF2": 1.21, "RPBE": 1.38, "ωB97M-V": 1.29}, "agreement": "The slab's 4 methods with dispersion agree on the sign, and span 0.09 eV, or 7% of r²SCAN+rVV10's value. RPBE, without dispersion, has the same sign as r²SCAN+rVV10.", "zero_point_term_to_add_eV": {"r²SCAN+rVV10": 0.0}}, {"quantity": "desorption energy of what leaves", "definition": "The energy of the products apart less that of the path's end. It includes the surface's relaxation afterwards, and no barrier to it was searched for.", "eV": {"r²SCAN+rVV10": 0.26, "CCSD(T) on a cluster": 0.22, "HSE06-D3(BJ)": 0.19, "rev-vdW-DF2": 0.13, "RPBE": -0.36, "ωB97M-V": 0.23}, "agreement": "The slab's 4 methods with dispersion agree on the sign, and span 0.13 eV, or 50% of r²SCAN+rVV10's value. RPBE, without dispersion, has the opposite sign to r²SCAN+rVV10.", "zero_point_term_to_add_eV": {"r²SCAN+rVV10": -0.02}}], "rate_constants": {"about": "log₁₀ of rates in s⁻¹ over one saddle at one site, by harmonic transition-state theory. Each takes its method's energies, and r²SCAN+rVV10's quantum vibrations of the atoms that the zero-point terms cover, with those under 50 cm⁻¹ raised to that. The spread is that of the methods with dispersion. It isn't the whole error, since tunnelling, other paths, anharmonic motion and the other atoms' entropy are left out. None is given where a barrier is too low for the theory, or from a molecule that the method binds by under 3kT. They haven't been checked against measurements, and aren't rates of growth or etching.", "tables": [{"of": "From the gas over the saddle. It's for a free site and an ideal gas at 1 Torr, and holds while adsorbed molecules mostly desorb again. None is given where they would mostly fill the site.", "rates": [{"celsius": 25, "log10_per_second": {"r²SCAN+rVV10": -41.3, "CCSD(T) on a cluster": -50.2, "HSE06-D3(BJ)": -46.7, "rev-vdW-DF2": -38.5, "RPBE": -47.4, "ωB97M-V": -51.1}, "spread_in_decades": 12.6}, {"celsius": 250, "log10_per_second": {"r²SCAN+rVV10": -22.7, "CCSD(T) on a cluster": -27.8, "HSE06-D3(BJ)": -25.8, "rev-vdW-DF2": -21.1, "RPBE": -26.2, "ωB97M-V": -28.3}, "spread_in_decades": 7.2}, {"celsius": 600, "log10_per_second": {"r²SCAN+rVV10": -12.7, "CCSD(T) on a cluster": -15.7, "HSE06-D3(BJ)": -14.5, "rev-vdW-DF2": -11.7, "RPBE": -14.8, "ωB97M-V": -16.0}, "spread_in_decades": 4.3}]}, {"of": "From the adsorbed complex over the saddle. The molecule can desorb instead, so this doesn't rank gases by how readily they react.", "rates": [{"celsius": 25, "log10_per_second": {"r²SCAN+rVV10": -35.3, "CCSD(T) on a cluster": -43.9, "HSE06-D3(BJ)": -40.4, "rev-vdW-DF2": -31.5, "RPBE": null, "ωB97M-V": -44.9}, "spread_in_decades": 13.4}, {"celsius": 250, "log10_per_second": {"r²SCAN+rVV10": -15.3, "CCSD(T) on a cluster": -20.3, "HSE06-D3(BJ)": -18.2, "rev-vdW-DF2": -13.2, "RPBE": null, "ωB97M-V": -20.8}, "spread_in_decades": 7.6}, {"celsius": 600, "log10_per_second": {"r²SCAN+rVV10": -4.7, "CCSD(T) on a cluster": null, "HSE06-D3(BJ)": null, "rev-vdW-DF2": null, "RPBE": null, "ωB97M-V": null}}]}, {"of": "Backwards from the path's end over the saddle. The molecule can desorb instead, so this doesn't rank gases by how readily they react.", "rates": [{"celsius": 25, "log10_per_second": {"r²SCAN+rVV10": -9.7, "CCSD(T) on a cluster": -16.7, "HSE06-D3(BJ)": -14.2, "rev-vdW-DF2": -7.6, "RPBE": null, "ωB97M-V": -18.9}, "spread_in_decades": 11.3}, {"celsius": 250, "log10_per_second": {"r²SCAN+rVV10": -0.5, "CCSD(T) on a cluster": -4.5, "HSE06-D3(BJ)": -3.0, "rev-vdW-DF2": null, "RPBE": null, "ωB97M-V": -5.7}}, {"celsius": 600, "log10_per_second": {"r²SCAN+rVV10": 4.4, "CCSD(T) on a cluster": null, "HSE06-D3(BJ)": null, "rev-vdW-DF2": null, "RPBE": null, "ωB97M-V": null}}]}]}, "notes": ["A separate search over sites and conformers found no product of this equation alone that lies more than 0.05 eV below this path's."], "states": {"about": "All of these are r²SCAN+rVV10's, unless a key names another method. An atom's number is its place in the cell, and a bonded neighbour is any atom within about 1.3 times the sum of the covalent radii, which at a saddle can be a mere contact. Energies count from the surface before the step, with any arriving gas far away. An imaginary wavenumber is from DFT's curvature along a direction that the optimiser's model gave, so its size is a lower limit. A slab's gap and edges are those of the whole thin slab at its k-points, surface states and underside included, so they aren't the material's own. Where a molecule has no bound empty level, its LUMO is a state of its box. The dipole is the whole cell's, and is positive where its positive end is on top.", "in_order": [{"state": "the surface before the step", "is": "a minimum", "lengths_Å": {"Si85–O78": 1.59}, "bonded_neighbours_Å": {"O78": "Si85 1.59, Si66 1.61", "Si85": "F133 1.56, F134 1.57, F120 1.57, O78 1.59"}, "bader_charges_e": {"O78": -1.68, "Si85": 3.39}, "gap_eV": {"r²SCAN+rVV10": 6.57, "HSE06-D3(BJ)": 7.75}, "band_edges_from_the_vacuum_eV": {"r²SCAN+rVV10": {"highest_filled": -9.24, "lowest_empty": -2.67}, "HSE06-D3(BJ)": {"highest_filled": -10.19, "lowest_empty": -2.44}}, "dipole_e_Å": -0.72, "angles_deg": {"Si85–O78–Si66": 168}}, {"state": "the arriving gas", "is": "a molecule of Cl₂", "lengths_Å": {"Cl136–Cl137": 1.99}, "bonded_neighbours_Å": {"Cl136": "Cl137 1.99", "Cl137": "Cl136 1.99"}, "bader_charges_e": {"Cl136": 0.0, "Cl137": 0.0}, "homo_lumo_gap_eV": {"r²SCAN+rVV10": 3.47, "HSE06-D3(BJ)": 4.75}}, {"state": "the adsorbed complex", "is": "a minimum off the path, the lowest that was found with the gas whole, which may lie at another site", "energy_eV": -0.24, "lengths_Å": {"Cl136–Cl137": 1.99, "Cl137–F125": 2.93, "Cl137–Si88": 3.64}, "bonded_neighbours_Å": {"Si88": "F123 1.56, F129 1.57, O81 1.60, O73 1.61", "F125": "Si90 1.57", "Cl136": "Cl137 1.99", "Cl137": "Cl136 1.99"}, "bader_charges_e": {"Si88": 3.38, "F125": -0.85, "Cl136": 0.01, "Cl137": 0.01, "sum over the atoms from the gas": 0.02}, "gap_eV": {"r²SCAN+rVV10": 3.52, "HSE06-D3(BJ)": 4.83}, "dipole_e_Å": -0.7}, {"state": "the path's start", "is": "a minimum", "energy_eV": 0.03, "lengths_Å": {"Si85–Cl136": 4.74, "O78–Cl137": 5.2, "Cl136–Cl137": 1.99, "Si85–O78": 1.61}}, {"state": "the saddle", "is": "a saddle", "energy_eV": 2.52, "lengths_Å": {"Si85–Cl136": 3.23, "O78–Cl137": 2.09, "Cl136–Cl137": 2.15, "Si85–O78": 2.61}, "angles_deg": {"Cl137–Cl136–Si85": 40, "O78–Si85–Cl136": 92, "Cl136–Cl137–O78": 175, "Si85–O78–Cl137": 52}, "imaginary_wavenumber_per_cm": 42, "bonded_neighbours_Å": {"O78": "Si66 1.62", "Si85": "F134 1.55, F120 1.55, F133 1.55, Cl137 2.12", "Cl136": "Cl137 2.15", "Cl137": "Si85 2.12, Cl136 2.15"}, "bader_charges_e": {"O78": -1.33, "Si85": 3.32, "Cl136": -0.13, "Cl137": -0.12}, "gap_eV": {"r²SCAN+rVV10": 3.2, "HSE06-D3(BJ)": 4.38}, "dipole_e_Å": -0.34}, {"state": "the path's end", "is": "a minimum", "energy_eV": 1.25, "lengths_Å": {"Si85–Cl136": 2.0, "O78–Cl137": 1.7, "Cl136–Cl137": 3.42, "Si85–O78": 4.53}, "bonded_neighbours_Å": {"O78": "Si66 1.67, Cl137 1.70", "Si85": "F133 1.56, F120 1.56, F134 1.57, Cl136 2.00", "Cl136": "Si85 2.00", "Cl137": "O78 1.70"}, "bader_charges_e": {"O78": -1.09, "Si85": 3.32, "Cl136": -0.76, "Cl137": 0.27}, "gap_eV": {"r²SCAN+rVV10": 3.93, "HSE06-D3(BJ)": 5.42}, "dipole_e_Å": -0.59}, {"state": "the surface after the step", "is": "a minimum", "lengths_Å": {"O78–Cl137": 1.69}, "bonded_neighbours_Å": {"O78": "Si66 1.67, Cl137 1.69", "Cl137": "O78 1.69"}, "bader_charges_e": {"O78": -1.09, "Cl137": 0.27}, "gap_eV": {"r²SCAN+rVV10": 3.95, "HSE06-D3(BJ)": 5.43}, "band_edges_from_the_vacuum_eV": {"r²SCAN+rVV10": {"highest_filled": -8.22, "lowest_empty": -4.28}, "HSE06-D3(BJ)": {"highest_filled": -9.05, "lowest_empty": -3.62}}, "dipole_e_Å": -0.65}, {"state": "the leaving gas", "is": "a molecule of SiClF₃", "lengths_Å": {"Si85–Cl136": 2.0}, "bonded_neighbours_Å": {"Si85": "F133 1.56, F120 1.56, F134 1.56, Cl136 2.00", "Cl136": "Si85 2.00"}, "bader_charges_e": {"Si85": 3.32, "Cl136": -0.77}, "homo_lumo_gap_eV": {"r²SCAN+rVV10": 8.66, "HSE06-D3(BJ)": 9.19}}]}, "structures": {"about": "Positions in Å of the reacting groups and the atoms that hold them, with the vacuum along +z. The minima and saddles are r²SCAN+rVV10's. The slab is periodic in its plane, so two bonded atoms may be printed a cell apart.", "the path's start": "Si66 -2.31 12.12 12.52; O78 -2.71 11.07 13.69; Si85 -2.94 10.67 15.24; F120 -4.37 11.02 15.73; F133 -1.90 11.39 16.15; F134 -2.77 9.12 15.32; Cl136 -1.89 13.73 18.70; Cl137 -3.49 14.32 17.68", "the saddle": "Si66 -2.36 12.04 12.56; O78 -2.80 11.00 13.72; Si85 -3.28 9.60 15.87; F120 -4.81 9.82 15.84; F133 -2.81 9.05 17.25; F134 -2.81 8.62 14.77; Cl136 -2.19 11.95 17.81; Cl137 -2.45 11.54 15.71", "the path's end": "Si66 -2.31 12.11 12.47; O78 -2.58 10.88 13.57; Si85 -2.90 8.20 17.21; F120 -4.45 8.07 17.28; F133 -2.22 6.92 17.79; F134 -2.49 8.34 15.70; Cl136 -2.30 9.80 18.25; Cl137 -2.69 11.31 15.21"}, "notes_on_the_results": {"doubts": ["Its highest filled level lies at its back."]}, "run_times": ["search for the lowest product with the learned potential PET-MAD and D3(BJ), 2 runs (135 to 137 atoms): 396 to 610 s each on 16 vCPUs (AMD EPYC).", "r²SCAN+rVV10 relaxation, with the learned potential PET-MAD choosing the steps, 13 runs (132 to 137 atoms): 36 to 242 s each on 16 vCPUs (AMD EPYC, Intel Xeon).", "r²SCAN+rVV10 single point, with a search for lower electronic states, 16 runs (132 to 137 atoms): 62 to 168 s each on 16 vCPUs (AMD EPYC, AMD EPYC 9755, Intel Xeon, Intel Xeon 6975P-C).", "r²SCAN+rVV10 relaxation of a molecule in the DFT code, with the learned potential PET-MAD choosing the steps, 4 runs (2 to 5 atoms): 11 to 31 s each on 8 vCPUs (AMD EPYC).", "r²SCAN+rVV10 single point of a molecule in the DFT code, with a search for lower electronic states, 4 runs (2 to 5 atoms): 17 to 32 s each on 8 vCPUs (AMD EPYC).", "relaxations with the learned potential PET-MAD and D3(BJ) (135 atoms): 583 s on 8 vCPUs (AMD EPYC).", "search for the step's paths with the learned potential PET-MAD and D3(BJ) (137 atoms): 3,285 s on 16 vCPUs (Intel Xeon).", "starts for a second search with the learned potential PET-MAD and D3(BJ) (137 atoms): 567 s on 8 vCPUs (AMD EPYC).", "searches for saddles and their ends with a learned potential, and not DFT (137 atoms): 68 s on one shared H100.", "r²SCAN+rVV10 search for saddles and their ends in the DFT code, with the learned potential PET-MAD choosing the steps (137 atoms): 1,254 s on 16 vCPUs (Intel Xeon).", "first guesses at the step's saddles with the learned potential PET-MAD and D3(BJ) (137 atoms): 434 s on 16 vCPUs (Intel Xeon).", "relaxations with a learned potential, and not DFT (132 atoms): 20 s on one shared H100.", "checks of the proposed structures with the learned potential PET-MAD and D3(BJ) (137 atoms): 46 s on 8 vCPUs (AMD EPYC).", "rev-vdW-DF2 single point of a molecule in the DFT code, with a search for lower electronic states, 2 runs (2 to 5 atoms): 14 to 28 s each on 8 vCPUs (AMD EPYC, AMD EPYC 9755).", "RPBE single point of a molecule in the DFT code, with a search for lower electronic states, 2 runs (2 to 5 atoms): 6 to 14 s each on 8 vCPUs (AMD EPYC).", "HSE06-D3(BJ) single point of a molecule in the DFT code, with a search for lower electronic states, 2 runs (2 to 5 atoms): 15 to 52 s each on 8 vCPUs (AMD EPYC, AMD EPYC 9755).", "ωB97M-V single point of a molecule in the DFT code, with a search for lower electronic states, 2 runs (2 to 5 atoms): 20 to 72 s each on 8 vCPUs (AMD EPYC).", "rev-vdW-DF2 single point, with a search for lower electronic states (135 atoms): 96 s on 16 vCPUs (Intel Xeon).", "RPBE single point, with a search for lower electronic states (135 atoms): 31 s on 16 vCPUs (AMD EPYC).", "HSE06-D3(BJ) single point, with a search for lower electronic states (135 atoms): 14 s on one H100.", "ωB97M-V single point, with a search for lower electronic states (135 atoms): 26 s on one H100.", "rev-vdW-DF2 single points on 4 structures in the DFT code, with a search for lower electronic states (137 atoms): 241 s on 16 vCPUs (Intel Xeon).", "RPBE single points on 4 structures in the DFT code, with a search for lower electronic states (137 atoms): 240 s on 16 vCPUs (Intel Xeon).", "HSE06-D3(BJ) single points on 4 structures in the DFT code, with a search for lower electronic states (137 atoms): 53 s on one H100.", "ωB97M-V single points on 4 structures in the DFT code, with a search for lower electronic states (137 atoms): 145 s on one H100.", "r²SCAN+rVV10 force constants by finite differences in the DFT code, 5 runs (132 to 137 atoms): 417 to 652 s each on 16 vCPUs (AMD EPYC, Intel Xeon).", "r²SCAN+rVV10 force constants by finite differences in the DFT code, 2 runs (2 to 5 atoms): 26 to 153 s each on 8 vCPUs (AMD EPYC).", "single points of a molecule or a capped cluster in HSE06-D3(BJ), ωB97M-V, r²SCAN+rVV10, in a triple-zeta basis, in the DFT code, 7 runs (2 to 11 atoms): 4 to 12 s each on 8 vCPUs (AMD EPYC).", "CCSD(T) of a molecule or a capped cluster in a triple-zeta basis, with MP2 in a quadruple-zeta one, in the DFT code, 4 runs (9 to 11 atoms): 33 to 57 s each on 16 vCPUs (AMD EPYC, AMD EPYC 9755, Intel Xeon).", "CCSD(T) of a molecule or a capped cluster in a triple-zeta basis, with MP2 in a quadruple-zeta one, in the DFT code, 3 runs (2 to 6 atoms): 7 to 14 s each on 8 vCPUs (AMD EPYC)."]}